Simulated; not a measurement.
{"formula": "ScGa5", "space_group": "Cmmm", "property": "relaxed structure and formation energy", "method": {"name": "r²SCAN", "program": "dft", "known_error": "On alloys and other crystals with few anions or none in our tests, it missed measured formation enthalpies by 0.05 eV per atom and volumes by 1.5% on average. Its competing phases and elements may have used any of our builds. Put on one zero, their energies agreed within 0.13 meV per atom in nine of ten, but about one magnetic run in fifty ended in another state."}, "notes": ["A learned potential took the relaxation's first steps, and DFT finished it. No distortion of lower symmetry was looked for, except any that an order of spins or orbitals brings, so the crystal may be unstable against one.", "The hull is built from a list of measured and predicted phases of these elements, in the same method. Most of those were relaxed by a learned potential and then loosely by DFT, which in a few left the potential's cell as it was.", "In our tests the cohesive energies of 22 transition metals missed by 0.4 eV per atom on average, and a compound carries its elements' errors in proportion.", "The states at the Fermi level are averaged over about 0.1 eV.", "A label such as Ga1 counts that element's sites, in the structure's order.", "The formation energy is relative to hcp Sc (ferromagnetic in r²SCAN, unlike the real metal; the moments lower that metal by about 40 meV per Sc atom) and α-Ga.", "Our list of phases has no other structure of this formula, so none was compared."], "values": {"formation_energy_eV_per_atom": -0.215, "energy_above_hull_meV_per_atom": 127, "cohesive_energy_eV_per_atom": 3.25, "band_gap_eV": 0.0, "states_at_fermi_level_per_eV_per_atom": 0.48, "unenhanced_sommerfeld_coefficient_mJ_per_K2_per_mol_of_atoms": 1.12, "density_g_per_cm3": 6.29, "volume_Å3_per_atom": 17.3, "magnetic_order": "none", "dimensions_of_bonding": 3, "is_polar": false, "nearest_neighbours_Å": {"Ga–Ga": 2.83, "Sc–Ga": 2.83}, "neighbours": {"Sc": "12 Ga (4 at 2.83, 4 at 2.94 and 4 at 2.98 Å) [cuboctahedron]", "Ga1": "4 Sc at 2.83 Å and 8 Ga (4 at 2.86 and 4 at 3.05 Å) [cuboctahedron]", "Ga2": "10 Ga at 2.83 to 3.09 Å and 2 Sc at 2.94 Å [cuboctahedron]", "Ga3": "10 Ga at 2.83 to 3.05 Å and 2 Sc at 2.98 Å [cuboctahedron]"}, "shortest_distances_of_other_pairs_Å": {"Sc–Sc": 3.88}, "lowest_mixture_of_other_formulas": [{"formula": "ScGa3", "space_group": "Pm-3m", "share_of_atoms": 0.667, "formation_energy_eV_per_atom": -0.513, "structure_is_from": "the Materials Project"}, {"formula": "Ga", "share_of_atoms": 0.333}], "energy_above_that_mixture_meV_per_atom": 127}, "structure": {"cell": {"a": 4.112, "b": 12.999, "c": 3.885}, "sites": [["Sc", "2a", 0, 0, 0], ["Ga", "2c", 0.5, 0, 0.5], ["Ga", "4i", 0, 0.3387, 0], ["Ga", "4j", 0, 0.1736, 0.5]], "relaxed_in": "r²SCAN", "before_relaxation": {"source": "a calculated one from the Alexandria database", "space_group": "Cmmm", "cell": {"a": 4.105, "b": 13.017, "c": 4.029}, "sites": [["Sc", "2a", 0, 0, 0], ["Ga", "2c", 0.5, 0, 0.5], ["Ga", "4i", 0, 0.337, 0], ["Ga", "4j", 0, 0.1701, 0.5]]}}, "notes_on_the_results": {"notes": ["No lower state came from starting with parallel or opposed spins."]}, "run_times": {"relaxation_and_ground_state": ["The learned potential PET-MAD, first guess at the structure, which DFT may not use (6 atoms): 11 s on 4 vCPUs (AMD EPYC).", "r²SCAN single point, 9 runs: from 9 s (6 atoms, 336 k-points, light settings) to 22 s (12 atoms, 168 k-points, spin-polarised, light settings) on 4 vCPUs (Intel Xeon), summing to 2.2 min.", "r²SCAN single point, 2 runs (12 atoms, spin-polarised, light settings): 5 s (192 k-points) and 12 s (168 k-points) on 16 vCPUs.", "r²SCAN relaxation (6 atoms, 378 k-points, 8 steps): 33 s on 4 vCPUs (Intel Xeon).", "r²SCAN single point with band energies (6 atoms, 400 k-points, bands at 351 k-points): 4 s on 16 vCPUs (AMD EPYC).", "Together these used 17 vCPU-minutes."]}}